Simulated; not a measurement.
{"material": "amorphous Ti₀.₇Hf₀.₃O₂ on InP", "family": "amorphous insulators on silicon, germanium and other cubic channels", "design": {"channel": "InP", "host": "Ti", "guest": "Hf", "share": 0.3, "nitrogen": 0}, "what": "one periodic stack of amorphous Ti₀.₇Hf₀.₃O₂ and InP(001), with two interfaces", "formula": "Hf14In48Ti33O106P40", "method": "A stack is periodic, with two abrupt interfaces on InP(001), and has no native oxide, interlayer, hydrogen or fixed charge. Both of the channel's faces end in In. The insulator has just enough extra anions to take the electrons of the faces' cut bonds. The insulator was melted and quenched between the faces by the learned potential PET-MAD, with every mass set to 25 u, under restraints that keep the channel whole, its back bonds free of anions, the anions apart and the film unpolarised. Then r²SCAN relaxed it for up to about eight steps at one k-point, with the channel's inner planes held, and lined up the two sides by the potentials at their atoms. The insulator's edges are medians over 6 cells of the glass alone, which PET-MAD quenched and r²SCAN relaxed. They are from PBE0 with 1/ε∞ of exact exchange, in one snapshot of PET-MAD's zero-point and 300 K vibrations. The channel's edges are HSE06's at r²SCAN's lattice, with the valence edge raised as spin–orbit coupling raises r²SCAN's. The code is our DFT code, but for the channel's lattice and spin–orbit shift and the glass's ε∞, which are VASP's.", "check_against_measurements": {"summary": "This method failed its check, against internal photoemission from one group on 12 channels and photoemission from seven groups on silicon. Between channels, a change in the insulator's conduction edge over the channel's valence edge was 0.68 eV off (root mean square), where 0.5 was allowed and predicting no change gives 0.70. A change of insulator was 0.69 eV off for electrons, against 0.64, and 0.87 for holes, against 0.92. Without silica, both were about twice as far off as predicting no change. Against internal photoemission, the conduction edges of insulators other than silica lay 0.5 eV too low on silicon, on average, and 0.5 eV too high on germanium. Barriers for holes were 0.7 eV too high on average, and Al₂O₃'s and HfO₂'s on silicon 0.9 to 2.3 eV too high. Nine of the alloy channels weren't compared, SiGe among them. The channel's gap, which the barrier for electrons subtracts, is unchecked, as are the density, the permittivity and the bonds.", "properties": {}}, "caveats": ["The potential feels no long-range field, and it sets where the ions near the interface end up, and so the interface's dipole. Melting eight pairs again in r²SCAN moved their mean barriers by up to 0.7 eV, and the standard errors leave that out.", "A stack has a gap if r²SCAN gives it over 0.3 eV at its one k-point. The others are averaged in, and the mean is unsound if they are the majority.", "By our own rule, a cell is partly crystallised if its cations' strongest Bragg peak is over half a perfect crystal's. Glassy ones have 0.15 to 0.4 of it, and some lie between.", "The hybrid's gaps of these glasses can miss those of real films by about 2 eV either way. Silica's is 9.9 eV against a measured 8.9 (Afanas'ev and Stesmans, 2000)."], "this_stack": {"electron_barrier_ev": 1.345, "hole_barrier_ev": 2.242, "r2scan_gap_at_one_k_point_ev": 1.776}, "mean_of_all_stacks": {"electron_barrier_ev": 1.465, "hole_barrier_ev": 2.123, "percent_with_a_gap": 100.0}, "partly_crystallised": false, "strongest_bragg_peak_of_the_cations": 0.186, "mean_atom_of_the_channel_faces": {"bonds_to_insulator_anions": 2.5, "bonds_to_insulator_cations": 0.438, "bonds_along_the_face": 0.0, "share_with_under_four_bonds": 0.0}, "largest_force_left_ev_angstrom": 0.067, "quench_ps": 13.8, "structure_from_learned_potential": {"lattice_angstrom": [[11.81, 0.0, 0.0], [0.0, 11.81, 0.0], [0.0, 0.0, 31.481]], "sites_fractional": [["In", 0.0354, 0.037, 0.4674], ["In", 0.2486, 0.2514, 0.4491], ["In", 0.9858, 0.5125, 0.4666], ["In", 0.2293, 0.7201, 0.4725], ["In", 0.5019, 0.0521, 0.4897], ["In", 0.7414, 0.2393, 0.4732], ["In", 0.5377, 0.5271, 0.477], ["In", 0.7321, 0.773, 0.4602], ["P", 0.1144, 0.3895, 0.4179], ["P", 0.391, 0.119, 0.4208], ["P", 0.1306, 0.8739, 0.4267], ["P", 0.3806, 0.6177, 0.427], ["P", 0.6274, 0.3767, 0.4268], ["P", 0.8798, 0.1281, 0.4226], ["P", 0.599, 0.8978, 0.4227], ["P", 0.8683, 0.6418, 0.4204], ["In", 0.9968, 0.2509, 0.3738], ["In", 0.2541, 0.9968, 0.3763], ["In", 0.0043, 0.7569, 0.3754], ["In", 0.2562, 0.5048, 0.3749], ["In", 0.5068, 0.255, 0.3756], ["In", 0.7482, 0.9996, 0.3771], ["In", 0.4987, 0.7517, 0.377], ["In", 0.7505, 0.5005, 0.3765], ["P", 0.125, 0.125, 0.3282], ["P", 0.375, 0.375, 0.3282], ["P", 0.125, 0.625, 0.3282], ["P", 0.375, 0.875, 0.3282], ["P", 0.625, 0.125, 0.3282], ["P", 0.875, 0.375, 0.3282], ["P", 0.625, 0.625, 0.3282], ["P", 0.875, 0.875, 0.3282], ["In", 0.0, 0.0, 0.2814], ["In", 0.25, 0.25, 0.2814], ["In", 0.0, 0.5, 0.2814], ["In", 0.25, 0.75, 0.2814], ["In", 0.5, 0.0, 0.2814], ["In", 0.75, 0.25, 0.2814], ["In", 0.5, 0.5, 0.2814], ["In", 0.75, 0.75, 0.2814], ["P", 0.125, 0.375, 0.2345], ["P", 0.375, 0.125, 0.2345], ["P", 0.125, 0.875, 0.2345], ["P", 0.375, 0.625, 0.2345], ["P", 0.625, 0.375, 0.2345], ["P", 0.875, 0.125, 0.2345], ["P", 0.625, 0.875, 0.2345], ["P", 0.875, 0.625, 0.2345], ["In", 0.0, 0.25, 0.1876], ["In", 0.25, 0.0, 0.1876], ["In", 0.0, 0.75, 0.1876], ["In", 0.25, 0.5, 0.1876], ["In", 0.5, 0.25, 0.1876], ["In", 0.75, 0.0, 0.1876], ["In", 0.5, 0.75, 0.1876], ["In", 0.75, 0.5, 0.1876], ["P", 0.125, 0.125, 0.1407], ["P", 0.375, 0.375, 0.1407], ["P", 0.125, 0.625, 0.1407], ["P", 0.375, 0.875, 0.1407], ["P", 0.625, 0.125, 0.1407], ["P", 0.875, 0.375, 0.1407], ["P", 0.625, 0.625, 0.1407], ["P", 0.875, 0.875, 0.1407], ["In", 0.9992, 0.0054, 0.0924], ["In", 0.2477, 0.2501, 0.0918], ["In", 0.0022, 0.4953, 0.092], ["In", 0.2458, 0.7544, 0.0962], ["In", 0.5091, 0.9954, 0.0939], ["In", 0.7571, 0.2443, 0.0912], ["In", 0.5025, 0.5001, 0.0958], ["In", 0.752, 0.7451, 0.093], ["P", 0.1227, 0.3718, 0.0393], ["P", 0.3884, 0.1293, 0.0498], ["P", 0.1328, 0.8845, 0.0484], ["P", 0.3744, 0.6294, 0.0541], ["P", 0.6399, 0.3894, 0.0511], ["P", 0.8847, 0.1233, 0.0374], ["P", 0.6298, 0.8689, 0.0443], ["P", 0.8746, 0.6171, 0.0457], ["In", 0.9884, 0.2709, 0.9835], ["In", 0.2791, 0.9939, 0.0026], ["In", 0.0171, 0.7415, 0.0083], ["In", 0.2619, 0.5079, 0.0034], ["In", 0.5099, 0.2696, 0.0078], ["In", 0.7855, 0.9601, 0.9967], ["In", 0.4782, 0.7547, 0.0016], ["In", 0.7378, 0.5096, 0.9916], ["O", 0.2855, 0.8805, 0.5995], ["O", 0.8459, 0.9536, 0.6797], ["Ti", 0.312, 0.0378, 0.5836], ["O", 0.6208, 0.3045, 0.7381], ["Ti", 0.9762, 0.3647, 0.79], ["O", 0.1134, 0.9936, 0.775], ["O", 0.447, 0.2956, 0.8093], ["Ti", 0.5532, 0.453, 0.5957], ["O", 0.5976, 0.2143, 0.8892], ["O", 0.9936, 0.635, 0.7068], ["O", 0.6361, 0.2036, 0.9668], ["Ti", 0.4093, 0.9253, 0.9185], ["O", 0.9715, 0.3741, 0.8534], ["O", 0.5061, 0.4482, 0.5363], ["O", 0.7625, 0.4532, 0.8756], ["O", 0.871, 0.6754, 0.5445], ["O", 0.8087, 0.216, 0.5363], ["Ti", 0.3909, 0.6537, 0.6607], ["O", 0.6332, 0.7148, 0.8075], ["O", 0.7374, 0.7614, 0.6176], ["Ti", 0.2104, 0.8757, 0.7704], ["O", 0.4445, 0.7643, 0.7028], ["Ti", 0.4077, 0.8115, 0.5628], ["O", 0.0628, 0.8151, 0.5545], ["O", 0.9182, 0.1366, 0.6264], ["Ti", 0.6314, 0.7018, 0.9268], ["O", 0.2843, 0.9316, 0.717], ["O", 0.6979, 0.5105, 0.7086], ["O", 0.7754, 0.655, 0.9507], ["Hf", 0.4609, 0.1781, 0.8561], ["O", 0.0094, 0.2045, 0.8102], ["O", 0.9021, 0.7666, 0.7764], ["Ti", 0.4924, 0.2363, 0.7541], ["O", 0.2074, 0.5314, 0.7205], ["O", 0.1939, 0.1192, 0.9701], ["O", 0.7122, 0.9975, 0.9395], ["O", 0.5416, 0.8196, 0.9392], ["O", 0.3314, 0.0386, 0.6474], ["O", 0.2648, 0.4308, 0.8014], ["O", 0.9863, 0.4836, 0.5535], ["O", 0.3123, 0.1949, 0.8852], ["Hf", 0.0775, 0.1465, 0.7542], ["O", 0.5273, 0.5286, 0.6574], ["Ti", 0.0044, 0.6622, 0.7615], ["Hf", 0.7047, 0.7224, 0.555], ["O", 0.3657, 0.7876, 0.8887], ["O", 0.0932, 0.6276, 0.4995], ["Ti", 0.0767, 0.9013, 0.8738], ["Hf", 0.2364, 0.7118, 0.9321], ["O", 0.0878, 0.4377, 0.6488], ["Ti", 0.1764, 0.2123, 0.543], ["O", 0.5226, 0.1071, 0.7999], ["O", 0.7541, 0.8629, 0.5182], ["O", 0.0486, 0.6273, 0.6101], ["Ti", 0.6605, 0.5686, 0.8418], ["O", 0.7572, 0.2443, 0.6711], ["O", 0.5692, 0.6026, 0.8885], ["O", 0.8835, 0.341, 0.5985], ["Ti", 0.0163, 0.663, 0.5531], ["Hf", 0.2455, 0.3855, 0.743], ["O", 0.2678, 0.9826, 0.908], ["Ti", 0.7274, 0.8673, 0.6609], ["O", 0.6486, 0.5777, 0.5909], ["O", 0.4968, 0.0187, 0.8832], ["O", 0.988, 0.5276, 0.7974], ["O", 0.8637, 0.395, 0.4876], ["O", 0.7094, 0.0963, 0.5939], ["O", 0.7042, 0.7483, 0.6951], ["Ti", 0.56, 0.4611, 0.7144], ["O", 0.3359, 0.7373, 0.5231], ["O", 0.1375, 0.7477, 0.7602], ["O", 0.502, 0.2245, 0.5098], ["O", 0.5824, 0.4735, 0.8126], ["O", 0.0388, 0.2582, 0.5256], ["O", 0.0666, 0.0618, 0.8794], ["Hf", 0.4923, 0.7259, 0.7684], ["O", 0.3556, 0.8209, 0.7891], ["O", 0.3496, 0.5909, 0.9494], ["Ti", 0.4729, 0.4874, 0.9385], ["O", 0.0656, 0.2461, 0.9212], ["O", 0.4048, 0.3767, 0.6012], ["Ti", 0.3003, 0.7327, 0.8417], ["Ti", 0.7688, 0.2262, 0.6126], ["Hf", 0.2122, 0.9023, 0.6569], ["Hf", 0.7259, 0.3152, 0.9178], ["Hf", 0.7944, 0.7945, 0.8233], ["O", 0.1421, 0.6407, 0.9789], ["O", 0.8516, 0.5405, 0.6408], ["O", 0.4081, 0.6323, 0.8174], ["Hf", 0.4116, 0.4605, 0.8283], ["O", 0.9517, 0.6156, 0.8994], ["O", 0.4067, 0.9745, 0.5411], ["O", 0.5555, 0.8047, 0.5555], ["O", 0.5543, 0.9001, 0.7532], ["O", 0.5694, 0.6143, 0.974], ["O", 0.443, 0.1148, 0.716], ["O", 0.4282, 0.7141, 0.6142], ["Hf", 0.1288, 0.5981, 0.6698], ["O", 0.8436, 0.2055, 0.8908], ["O", 0.8691, 0.9294, 0.5884], ["O", 0.1784, 0.3257, 0.5853], ["O", 0.0795, 0.3313, 0.7483], ["O", 0.0569, 0.9366, 0.6373], ["O", 0.8413, 0.3636, 0.9632], ["O", 0.4653, 0.0248, 0.9624], ["O", 0.1601, 0.0657, 0.5719], ["Hf", 0.7849, 0.026, 0.5418], ["Ti", 0.5921, 0.0816, 0.933], ["O", 0.4061, 0.3952, 0.9796], ["Ti", 0.96, 0.0518, 0.6676], ["O", 0.9547, 0.0238, 0.5255], ["O", 0.0997, 0.8197, 0.9206], ["O", 0.811, 0.6152, 0.8289], ["Ti", 0.4131, 0.3095, 0.5401], ["O", 0.2354, 0.7371, 0.667], ["O", 0.6536, 0.6449, 0.4981], ["Ti", 0.1958, 0.1252, 0.9137], ["Ti", 0.9817, 0.2145, 0.8722], ["O", 0.8466, 0.3333, 0.7642], ["O", 0.7426, 0.7704, 0.8879], ["O", 0.1799, 0.8497, 0.8344], ["O", 0.7103, 0.0997, 0.7455], ["Ti", 0.2592, 0.3852, 0.6268], ["O", 0.6194, 0.4251, 0.9455], ["O", 0.2145, 0.6413, 0.8733], ["O", 0.4879, 0.5725, 0.7414], ["O", 0.3427, 0.1818, 0.5685], ["O", 0.6447, 0.339, 0.6032], ["O", 0.1312, 0.0868, 0.6907], ["O", 0.9018, 0.8365, 0.9672], ["O", 0.178, 0.1258, 0.4884], ["O", 0.268, 0.2853, 0.673], ["Ti", 0.2809, 0.1432, 0.6945], ["Ti", 0.9664, 0.4736, 0.6135], ["O", 0.2823, 0.3223, 0.5096], ["O", 0.9328, 0.8403, 0.8645], ["O", 0.6754, 0.0752, 0.4938], ["Hf", 0.4651, 0.9416, 0.7006], ["Ti", 0.9159, 0.3379, 0.5384], ["O", 0.3292, 0.8366, 0.9709], ["Ti", 0.6349, 0.0122, 0.7816], ["Ti", 0.0122, 0.9457, 0.5755], ["Hf", 0.7075, 0.6109, 0.6548], ["O", 0.4175, 0.3571, 0.7295], ["O", 0.4235, 0.4225, 0.8888], ["O", 0.7302, 0.9487, 0.8174], ["O", 0.2483, 0.1926, 0.7496], ["Ti", 0.8787, 0.7476, 0.918], ["O", 0.5891, 0.9408, 0.6607], ["O", 0.9301, 0.1468, 0.7195], ["Ti", 0.9051, 0.5189, 0.8588], ["Ti", 0.7825, 0.2269, 0.726], ["O", 0.2879, 0.5371, 0.6421]]}, "structure_after_r2scan": {"lattice_angstrom": [[11.81, 0.0, 0.0], [0.0, 11.81, 0.0], [0.0, 0.0, 31.481]], "sites_fractional": [["In", 0.029, 0.0337, 0.4669], ["In", 0.245, 0.2478, 0.4484], ["In", 0.9787, 0.5018, 0.4692], ["In", 0.2202, 0.7146, 0.4727], ["In", 0.498, 0.0426, 0.4878], ["In", 0.7373, 0.2349, 0.4735], ["In", 0.5284, 0.52, 0.4767], ["In", 0.7275, 0.7637, 0.4604], ["P", 0.1104, 0.3869, 0.4188], ["P", 0.3873, 0.1161, 0.4203], ["P", 0.1267, 0.8709, 0.4269], ["P", 0.3749, 0.6159, 0.4274], ["P", 0.6231, 0.3731, 0.4269], ["P", 0.8748, 0.1265, 0.4224], ["P", 0.5959, 0.8926, 0.4233], ["P", 0.8674, 0.6355, 0.4216], ["In", 0.9946, 0.2485, 0.3739], ["In", 0.2505, 0.9939, 0.3762], ["In", 0.001, 0.7529, 0.3757], ["In", 0.2528, 0.5018, 0.3751], ["In", 0.5041, 0.2528, 0.3754], ["In", 0.7448, 0.9962, 0.3773], ["In", 0.495, 0.7482, 0.377], ["In", 0.7477, 0.4974, 0.3769], ["P", 0.125, 0.125, 0.3282], ["P", 0.375, 0.375, 0.3282], ["P", 0.125, 0.625, 0.3282], ["P", 0.375, 0.875, 0.3282], ["P", 0.625, 0.125, 0.3282], ["P", 0.875, 0.375, 0.3282], ["P", 0.625, 0.625, 0.3282], ["P", 0.875, 0.875, 0.3282], ["In", 0.0, 0.0, 0.2814], ["In", 0.25, 0.25, 0.2814], ["In", 0.0, 0.5, 0.2814], ["In", 0.25, 0.75, 0.2814], ["In", 0.5, 0.0, 0.2814], ["In", 0.75, 0.25, 0.2814], ["In", 0.5, 0.5, 0.2814], ["In", 0.75, 0.75, 0.2814], ["P", 0.125, 0.375, 0.2345], ["P", 0.375, 0.125, 0.2345], ["P", 0.125, 0.875, 0.2345], ["P", 0.375, 0.625, 0.2345], ["P", 0.625, 0.375, 0.2345], ["P", 0.875, 0.125, 0.2345], ["P", 0.625, 0.875, 0.2345], ["P", 0.875, 0.625, 0.2345], ["In", 0.0, 0.25, 0.1876], ["In", 0.25, 0.0, 0.1876], ["In", 0.0, 0.75, 0.1876], ["In", 0.25, 0.5, 0.1876], ["In", 0.5, 0.25, 0.1876], ["In", 0.75, 0.0, 0.1876], ["In", 0.5, 0.75, 0.1876], ["In", 0.75, 0.5, 0.1876], ["P", 0.125, 0.125, 0.1407], ["P", 0.375, 0.375, 0.1407], ["P", 0.125, 0.625, 0.1407], ["P", 0.375, 0.875, 0.1407], ["P", 0.625, 0.125, 0.1407], ["P", 0.875, 0.375, 0.1407], ["P", 0.625, 0.625, 0.1407], ["P", 0.875, 0.875, 0.1407], ["In", 0.9951, 0.0073, 0.0927], ["In", 0.2488, 0.25, 0.0909], ["In", 0.0027, 0.4952, 0.0922], ["In", 0.2458, 0.7541, 0.0961], ["In", 0.5049, 0.9989, 0.0923], ["In", 0.7571, 0.2428, 0.0912], ["In", 0.5032, 0.4981, 0.0959], ["In", 0.7514, 0.7462, 0.0933], ["P", 0.1215, 0.3727, 0.0393], ["P", 0.3797, 0.1252, 0.0449], ["P", 0.1245, 0.8809, 0.0489], ["P", 0.3707, 0.6235, 0.0545], ["P", 0.6369, 0.3842, 0.0503], ["P", 0.8811, 0.1223, 0.037], ["P", 0.6309, 0.8705, 0.0442], ["P", 0.8713, 0.6142, 0.0461], ["In", 0.9997, 0.2581, 0.9838], ["In", 0.2448, 0.0021, 0.0003], ["In", 0.0116, 0.7377, 0.008], ["In", 0.2587, 0.5076, 0.002], ["In", 0.5108, 0.2632, 0.0055], ["In", 0.7843, 0.9589, 0.995], ["In", 0.4793, 0.7521, 0.0059], ["In", 0.7406, 0.5008, 0.9925], ["O", 0.2753, 0.8747, 0.5991], ["O", 0.8315, 0.9475, 0.6775], ["Ti", 0.3049, 0.0304, 0.5832], ["O", 0.6091, 0.3, 0.7367], ["Ti", 0.9621, 0.3619, 0.787], ["O", 0.0959, 0.9865, 0.7723], ["O", 0.4417, 0.2951, 0.8091], ["Ti", 0.5414, 0.4442, 0.5955], ["O", 0.5969, 0.2178, 0.8879], ["O", 0.9848, 0.6331, 0.7059], ["O", 0.6458, 0.2042, 0.9655], ["Ti", 0.4194, 0.9316, 0.9281], ["O", 0.9622, 0.373, 0.8499], ["O", 0.497, 0.4406, 0.5362], ["O", 0.7596, 0.4561, 0.8762], ["O", 0.8617, 0.67, 0.5437], ["O", 0.7977, 0.2094, 0.5397], ["Ti", 0.378, 0.6488, 0.6604], ["O", 0.626, 0.713, 0.8076], ["O", 0.7197, 0.7571, 0.6174], ["Ti", 0.1974, 0.8709, 0.7702], ["O", 0.4326, 0.7552, 0.7041], ["Ti", 0.3976, 0.8047, 0.5624], ["O", 0.0572, 0.8098, 0.5519], ["O", 0.9054, 0.1285, 0.6237], ["Ti", 0.6225, 0.694, 0.9288], ["O", 0.2704, 0.9252, 0.7163], ["O", 0.6867, 0.5037, 0.7079], ["O", 0.7686, 0.6481, 0.9514], ["Hf", 0.4554, 0.182, 0.8577], ["O", 0.9965, 0.1994, 0.808], ["O", 0.8905, 0.7674, 0.7754], ["Ti", 0.4822, 0.2301, 0.7545], ["O", 0.2037, 0.524, 0.7173], ["O", 0.1415, 0.1354, 0.9738], ["O", 0.7271, 0.9976, 0.9351], ["O", 0.5405, 0.8178, 0.9404], ["O", 0.3201, 0.0335, 0.6472], ["O", 0.2609, 0.4312, 0.7999], ["O", 0.9757, 0.4767, 0.5526], ["O", 0.3, 0.1893, 0.8837], ["Hf", 0.0632, 0.1403, 0.7521], ["O", 0.5143, 0.5234, 0.6585], ["Ti", 0.9908, 0.6605, 0.7606], ["Hf", 0.6937, 0.7118, 0.5547], ["O", 0.357, 0.8121, 0.8899], ["O", 0.0859, 0.6209, 0.4998], ["Ti", 0.0656, 0.8999, 0.8729], ["Hf", 0.2412, 0.7195, 0.9343], ["O", 0.0756, 0.434, 0.6477], ["Ti", 0.17, 0.2048, 0.5418], ["O", 0.511, 0.1033, 0.802], ["O", 0.7419, 0.855, 0.5185], ["O", 0.0386, 0.6232, 0.6092], ["Ti", 0.6544, 0.5702, 0.8431], ["O", 0.7442, 0.235, 0.6689], ["O", 0.5583, 0.5985, 0.8894], ["O", 0.8733, 0.3368, 0.5992], ["Ti", 0.0078, 0.6589, 0.5524], ["Hf", 0.2348, 0.3798, 0.7428], ["O", 0.2784, 0.0093, 0.9326], ["Ti", 0.7101, 0.8601, 0.6612], ["O", 0.6374, 0.5693, 0.5913], ["O", 0.4894, 0.0243, 0.8866], ["O", 0.9771, 0.5243, 0.7946], ["O", 0.8542, 0.3839, 0.4884], ["O", 0.6963, 0.0836, 0.593], ["O", 0.6912, 0.7413, 0.6956], ["Ti", 0.5488, 0.4544, 0.7146], ["O", 0.3239, 0.7273, 0.5243], ["O", 0.1263, 0.7414, 0.7607], ["O", 0.4947, 0.2142, 0.5095], ["O", 0.579, 0.4731, 0.8141], ["O", 0.0296, 0.2488, 0.5257], ["O", 0.0714, 0.0608, 0.8796], ["Hf", 0.4834, 0.7199, 0.7694], ["O", 0.3453, 0.8187, 0.788], ["O", 0.346, 0.5871, 0.9474], ["Ti", 0.4684, 0.4821, 0.9375], ["O", 0.0654, 0.2564, 0.9156], ["O", 0.3942, 0.37, 0.6014], ["Ti", 0.2991, 0.7443, 0.8438], ["Ti", 0.7567, 0.2153, 0.6093], ["Hf", 0.2002, 0.8985, 0.656], ["Hf", 0.7286, 0.3154, 0.9188], ["Hf", 0.7856, 0.7932, 0.8234], ["O", 0.1408, 0.6452, 0.9783], ["O", 0.8402, 0.5397, 0.6404], ["O", 0.4031, 0.636, 0.8202], ["Hf", 0.4067, 0.4618, 0.8279], ["O", 0.947, 0.6142, 0.8987], ["O", 0.3989, 0.9672, 0.5409], ["O", 0.5441, 0.7925, 0.5531], ["O", 0.5428, 0.8948, 0.7544], ["O", 0.5619, 0.6106, 0.975], ["O", 0.4287, 0.1074, 0.7177], ["O", 0.4195, 0.7124, 0.6151], ["Hf", 0.1187, 0.5939, 0.6688], ["O", 0.8405, 0.2041, 0.889], ["O", 0.8627, 0.9189, 0.5868], ["O", 0.1702, 0.3208, 0.5839], ["O", 0.0677, 0.3278, 0.7467], ["O", 0.0455, 0.9317, 0.6361], ["O", 0.8459, 0.3589, 0.963], ["O", 0.4983, 0.0236, 0.9664], ["O", 0.153, 0.0589, 0.5703], ["Hf", 0.7764, 0.0155, 0.5411], ["Ti", 0.6056, 0.0825, 0.9303], ["O", 0.4044, 0.3898, 0.9783], ["Ti", 0.9457, 0.0449, 0.6658], ["O", 0.9454, 0.0178, 0.5243], ["O", 0.1096, 0.8344, 0.9199], ["O", 0.8053, 0.6138, 0.8274], ["Ti", 0.4067, 0.2999, 0.54], ["O", 0.2238, 0.7333, 0.6662], ["O", 0.6477, 0.6346, 0.4975], ["Ti", 0.1826, 0.1336, 0.9152], ["Ti", 0.977, 0.2174, 0.8691], ["O", 0.8337, 0.3271, 0.7612], ["O", 0.7313, 0.7584, 0.8871], ["O", 0.1732, 0.8553, 0.8339], ["O", 0.6927, 0.0935, 0.7442], ["Ti", 0.2472, 0.3807, 0.626], ["O", 0.6176, 0.4245, 0.9446], ["O", 0.2153, 0.6519, 0.8749], ["O", 0.4793, 0.5624, 0.745], ["O", 0.3343, 0.1752, 0.5686], ["O", 0.6323, 0.3289, 0.6017], ["O", 0.1194, 0.0817, 0.6891], ["O", 0.8997, 0.8305, 0.9654], ["O", 0.1722, 0.1226, 0.4876], ["O", 0.2552, 0.2799, 0.672], ["Ti", 0.2686, 0.1381, 0.694], ["Ti", 0.9537, 0.4699, 0.6131], ["O", 0.2769, 0.3157, 0.5092], ["O", 0.9232, 0.8355, 0.8655], ["O", 0.6723, 0.0702, 0.4924], ["Hf", 0.4505, 0.9336, 0.7025], ["Ti", 0.9079, 0.329, 0.5398], ["O", 0.3351, 0.8324, 0.9746], ["Ti", 0.6221, 0.0081, 0.7825], ["Ti", 0.0044, 0.9389, 0.5739], ["Hf", 0.694, 0.6051, 0.655], ["O", 0.4055, 0.3475, 0.729], ["O", 0.4185, 0.4136, 0.8873], ["O", 0.7203, 0.9468, 0.8178], ["O", 0.2335, 0.1874, 0.7488], ["Ti", 0.8666, 0.7397, 0.9182], ["O", 0.5715, 0.9316, 0.6614], ["O", 0.9162, 0.1397, 0.7171], ["Ti", 0.8982, 0.5187, 0.8577], ["Ti", 0.7676, 0.2199, 0.7237], ["O", 0.2763, 0.5349, 0.6388]]}, "definitions": "The barrier for holes is the channel's valence edge less the insulator's, and that for electrons is the insulator's conduction edge less the channel's. By our own rule, the glass's valence edge passes over one filled level for every 20 anions, which in oxides usually puts it 0.2 to 0.7 eV under the highest, and with nitrogen can put it further. Its conduction edge passes over up to as many empty levels that are spread over fewer than ten atoms.", "run_times": ["r²SCAN and HSE06 on the channel's crystal in our DFT code (8 atoms): 28 s on 16 vCPUs (AMD EPYC).", "melt, quench and vibrations of the glass with PET-MAD, 6 runs (102 atoms): 1,561 to 2,541 s each on 4 vCPUs (AMD EPYC).", "r²SCAN relaxation of the glass in our DFT code, 6 runs (102 atoms): 176 to 588 s each on 16 vCPUs (AMD EPYC).", "levels of the glass in our DFT code, once with HSE06 and twice with dielectric-dependent PBE0, 6 runs (102 atoms): 340 to 670 s each on 16 vCPUs (AMD EPYC).", "melt and quench of the insulator on the channel with PET-MAD, 10 runs (241 atoms): 702 to 1,224 s each on 16 vCPUs (AMD EPYC, Intel Xeon).", "r²SCAN relaxation of the stack in our DFT code, 10 runs (241 atoms): 287 to 960 s each on 16 vCPUs (AMD EPYC, Intel Xeon)."]}